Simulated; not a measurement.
{"formula": "LaRuIr2Ga4", "space_group": "R-3m", "property": "electric field gradients and quadrupole couplings", "method": {"name": "r²SCAN", "program": "dft", "known_error": "These runs use's own PAW data, which differ from the ground state's."}, "notes": ["The gradients are for atoms at rest. Vzz is the tensor's principal value of largest size. A coupling is the size of eQVzz/h, for the isotope's tabulated quadrupole moment Q (Stone, IAEA, INDC(NDS)-0833, 2021). A site's number counts its element's sites in the structure's order.", "Spin–orbit coupling is left out, which can move the gradients at and beside Ir. In our tests it moved some heavy elements' by next to nothing, and Bi's in Bi₂Se₃ by over half."], "caution": "Some of these results are doubtful; see the notes after them.", "structure": {"cell": {"a": 4.234, "c": 26.716}, "sites": [["La", "3a", 0, 0, 0], ["Ru", "3b", 0, 0, 0.5], ["Ir", "6c", 0, 0, 0.2345], ["Ga", "6c", 0, 0, 0.1337], ["Ga", "6c", 0, 0, 0.406]], "relaxed_in": "r²SCAN", "starting_structure": "a calculated one from the Alexandria database"}, "values": {"sites": {"La": {"Vzz_1e21_V_per_m2": 0.34, "asymmetry": 0.0, "isotope": "139La", "quadrupole_coupling_size_MHz": 1.71, "highest_NQR_line_MHz": 0.367}, "Ru": {"Vzz_1e21_V_per_m2": -3.33, "asymmetry": 0.0, "isotope": "101Ru", "quadrupole_coupling_size_MHz": 37.1, "highest_NQR_line_MHz": 11.1}, "Ir": {"Vzz_1e21_V_per_m2": -1.23, "asymmetry": 0.0, "Vzz_axis": "along c (towards a neighbouring Ga)", "isotope": "191Ir", "quadrupole_coupling_size_MHz": 24.3, "highest_NQR_line_MHz": 12.2}, "Ga1": {"Vzz_1e21_V_per_m2": 4.56, "asymmetry": 0.0, "isotope": "69Ga", "quadrupole_coupling_size_MHz": 18.9, "highest_NQR_line_MHz": 9.44}, "Ga2": {"Vzz_1e21_V_per_m2": 1.56, "asymmetry": 0.0, "isotope": "69Ga", "quadrupole_coupling_size_MHz": 6.45, "highest_NQR_line_MHz": 3.23}}}, "ground_state": {"method": "r²SCAN", "program": "dft", "energy_above_hull_meV_per_atom": 77, "magnetic_order": "none"}, "notes_on_the_results": {"notes": ["By Löwdin's projections in the DFT code, Ir's d orbitals hold 8.10 electrons, and dxy + dx²−y² − (dxz + dyz)/2 − dz² is −0.02, with z along the axis of Vzz. These counts move charge from anions to cations, so they compare only between sites with like neighbours, and to about 0.03 electron. A positive imbalance makes Vzz more positive, but uneven p orbitals, which aren't counted, often outweigh it.", "The gradient at Ir is less sure than the known error says.", "At La, Ru, Ga1 and Ga2, a coarser mesh of k-points may change the gradient by up to a quarter, or by 0.04 × 10²¹ V/m² where it is small."]}, "run_times": {"this_property": ["r²SCAN single point with electric field gradients (8 atoms, 3,267 k-points): 1.9 min on 4 vCPUs (Intel Xeon).", "r²SCAN single point with electric field gradients on a coarser k-mesh as a check (8 atoms, 1,350 k-points): 39 s on 4 vCPUs (Intel Xeon).", "r²SCAN single point (8 atoms, 722 k-points): 19 s on 4 vCPUs (AMD EPYC).", "Together these used 11 vCPU-minutes."]}}